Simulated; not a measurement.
{"formula": "La2NiInO6", "space_group": "P2_1/c", "property": "relaxed structure and formation energy", "method": {"name": "r²SCAN+U (U = 2.4 eV on Ni)", "program": "dft", "known_error": "On oxides and halides with a U in our tests, it missed measured formation enthalpies by 0.03 eV per atom and volumes by 1% on average. Its competing phases and elements may have used one too. Put on one zero, their energies agreed within 0.13 meV per atom in nine of ten, but about one magnetic run in fifty ended in another state."}, "notes": ["A learned potential took the relaxation's first steps, and DFT finished it. No distortion of lower symmetry was looked for, except any that an order of spins or orbitals brings, so the crystal may be unstable against one.", "The hull is built from a list of measured and predicted phases of these elements, in the same method. Most of those were relaxed by a learned potential and then loosely by DFT, which in a few left the potential's cell as it was.", "The energies of the metals with a U, and of O₂, F₂ and Cl₂, each have a shift that is fitted to measured formation enthalpies.", "A label such as O1 counts that element's sites, in the structure's order.", "Our list of phases has no other structure of this formula, so none was compared.", "In our tests on oxides, the gap in r²SCAN with a U missed measured ones by 0.5 eV on average, and was about as often too wide as too narrow.", "r²SCAN+U can choose the wrong magnetic order, or give one to a crystal that really has none."], "caution": "Some of these results are doubtful; see the notes after them.", "values": {"formation_energy_eV_per_atom": -2.631, "energy_above_hull_meV_per_atom": 52, "band_gap_eV": 0.5, "gap_is_direct": false, "least_direct_gap_eV": 0.83, "density_g_per_cm3": 7.08, "volume_Å3_per_atom": 12.84, "magnetic_order": "ferromagnetic", "kind_of_order_is_decided_in_this_method": true, "net_moment_μB_per_formula_unit": 1.0, "dimensions_of_bonding": 3, "is_polar": false, "nearest_neighbours_Å": {"Ni–O": 1.91, "In–O": 2.11, "La–O": 2.37}, "neighbours": {"La": "8 O at 2.37 to 3.06 Å [2 more O at 3.19 to 3.25 Å]", "Ni": "6 O (2 at 1.91, 2 at 1.92 and 2 at 2.15 Å) [NiO₆ octahedron, uneven bonds]", "In": "6 O (2 at 2.11, 2 at 2.16 and 2 at 2.17 Å) [InO₆ octahedron, angles 86 to 94°]", "O1": "1 Ni at 1.92 Å, 1 In at 2.17 Å (Ni–O–In 150°) and 3 La (1 at 2.44, 1 at 2.64 and 1 at 2.86 Å)", "O2": "1 Ni at 1.91 Å, 1 In at 2.16 Å (Ni–O–In 151°) and 3 La (1 at 2.43, 1 at 2.62 and 1 at 3.06 Å)", "O3": "1 In at 2.11 Å, 1 Ni at 2.15 Å and 2 La at 2.37 and 2.53 Å"}, "shortest_distances_of_other_pairs_Å": {"La–Ni": 3.28, "La–In": 3.33, "La–La": 3.85, "Ni–In": 3.95}, "lowest_mixture_of_other_formulas": [{"formula": "LaInO3", "space_group": "Pnma", "share_of_atoms": 0.5, "formation_energy_eV_per_atom": -2.887, "structure_is_from": "the Materials Project"}, {"formula": "LaNiO3", "space_group": "R-3c", "share_of_atoms": 0.5, "formation_energy_eV_per_atom": -2.478, "structure_is_from": "the Materials Project"}], "energy_above_that_mixture_meV_per_atom": 52}, "structure": {"cell": {"a": 5.577, "b": 5.589, "c": 9.772, "beta": 122.52}, "sites": [["La", "4e", 0.2329, 0.0387, 0.7455], ["Ni", "2a", 0, 0, 0], ["In", "2d", 0.5, 0, 0.5], ["O", "4e", 0.1466, 0.2263, 0.4501], ["O", "4e", 0.2161, 0.7014, 0.4471], ["O", "4e", 0.3424, 0.0218, 0.2501]], "relaxed_in": "r²SCAN+U (U = 2.4 eV on Ni)", "before_relaxation": {"source": "a calculated one from the Alexandria database", "space_group": "P2_1/c", "cell": {"a": 5.608, "b": 5.681, "c": 9.831, "beta": 122.19}, "sites": [["La", "4e", 0.2296, 0.0463, 0.7449], ["Ni", "2a", 0, 0, 0], ["In", "2d", 0.5, 0, 0.5], ["O", "4e", 0.1392, 0.2224, 0.4462], ["O", "4e", 0.215, 0.6982, 0.4418], ["O", "4e", 0.3504, 0.0293, 0.2503]]}}, "notes_on_the_results": {"notes": ["Through its 8 O, La shares faces with 1 Ni and 1 In, edges with 4 La, 2 Ni and 2 In, and corners with 6 La, 1 Ni and 1 In. Through its 6 O, Ni shares faces with 2 La, edges with 4 La, and corners with 2 La and 6 In. Through its 6 O, In shares faces with 2 La, edges with 4 La, and corners with 2 La and 6 Ni.", "The formation energy is relative to double hcp La, Ni's fitted energy, tetragonal In and O₂'s fitted energy.", "The gap depends on the magnetic order: on the k-points of the final runs in r²SCAN+U, an order with opposed spins at +6.0 meV per Ni has a gap about 0.4 eV wider than the given order's.", "Occupations of the d shells' natural orbitals, out of 1 for each spin, with U = 2.4 eV on Ni: Ni, majority 1.00 × 3, 0.99, 0.63 and minority 1.00 × 2, 0.99, 0.34, 0.21.", "The electrons with a U may settle in several states, and this is the lowest that a search found in this cell.", "The band gap is indirect, from Γ to the zone-boundary point k = (0, 0.5, 0). Both edges of the gap belong to the majority spin. The least direct gap within one spin lies at a point near k = (0, 0.41, 0). Here k is in the reciprocal axes of the conventional cell."]}, "run_times": {"relaxation_and_ground_state": ["The learned potential PET-OMat, first guess at the structure, which DFT may not use (20 atoms): 14 s on 4 vCPUs (AMD EPYC).", "r²SCAN+U single point, 7 runs (20 atoms): from 18 s (24 k-points, spin-polarised, light settings) to 32 s (36 k-points, spin-polarised) on 4 vCPUs (AMD EPYC), summing to 2.9 min.", "r²SCAN+U single point, 18 runs (spin-polarised): from 14 s (20 atoms, 96 k-points, light settings) to 1.8 min (80 atoms, 48 k-points) on 16 vCPUs (AMD EPYC), summing to 10 min.", "r²SCAN+U search for the lowest filling of the orbitals, 3 runs (20 atoms, spin-polarised, light settings): from 22 s to 43 s (both of those: 12 k-points) on 4 vCPUs (AMD EPYC), summing to 1.7 min.", "r²SCAN+U relaxation, 3 runs (spin-polarised): from 35 s (20 atoms, 72 k-points, 7 steps) to 2.3 min (40 atoms, 96 k-points, 5 steps) on 16 vCPUs (AMD EPYC), summing to 4.8 min.", "r²SCAN+U single point with band energies, 2 runs (20 atoms, 192 k-points, spin-polarised): 33 s (bands at 29 k-points) and 55 s (bands at 174 k-points) on 16 vCPUs (AMD EPYC).", "Together these used 4.8 vCPU-hours."]}}